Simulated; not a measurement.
{"formula": "MgCr3Am4O12", "space_group": "P-1", "property": "plasma frequency and Fermi velocity", "method": {"name": "r²SCAN+U (U = 1 eV on Cr)", "program": "The DFT code and BoltzTraP2 26.3.1", "known_error": "In our tests on 28 metals, its plasma frequencies missed the measured ones by 13% in the median and were mostly too high, most of all in the magnets Fe and FeSn, at 1.7 and 2.6 times the measured."}, "notes": ["BoltzTraP2 interpolated the bands from 1190 irreducible k-points. The sums over the Fermi surface are at 300 K, without spin–orbit coupling. The plasma frequency is Drude's, unscreened. All electrons are taken to have one mean free path λ, which isn't calculated. Correlations that make electrons heavier are left out.", "In reality an actinide's 5f bands are much changed by spin–orbit coupling and by correlation, which are left out, so these figures are only a rough guide wherever those bands reach the Fermi level.", "These figures depend on the U, and this method can leave a real Mott insulator metallic.", "These are the figures of the magnetic order that is given, and can change much with that order.", "The remaining notes are on the crystal's structure and ground state.", "Nearly all the compounds of Am from which the hull is built are copies of like elements' compounds, so a missing competing phase is likelier than usual.", "A partly filled 5f shell has several states in r²SCAN, and a calculation can end in one that is up to 0.1 eV per atom above the lowest, with another gap and another ranking of the magnetic orders. In our tests against measurement, r²SCAN bound trivalent americium too weakly, by about 0.8 eV for each Am atom, and tetravalent by 0.4. So it can make americium divalent where it really isn't.", "The ground state's moments on americium are the spins alone, without the orbital moments that spin–orbit coupling brings. In trivalent americium, the usual kind, the orbital moment cancels the spin, so americium may really have no moment.", "r²SCAN puts the filled 5f levels of americium too high and the empty ones too low, which can close a gap, and then makes its magnetic order unreliable.", "r²SCAN+U can choose the wrong magnetic order, or give one to a crystal that really has none."], "caution": "The crystal's structure or ground state is in some doubt; see the notes after the results.", "structure": {"cell": {"a": 5.418, "b": 5.474, "c": 7.707, "alpha": 90.16, "beta": 89.98, "gamma": 90.04}, "sites": [["Mg", "1a", 0, 0, 0], ["Cr", "1b", 0, 0, 0.5], ["Cr", "1e", 0.5, 0.5, 0], ["Cr", "1h", 0.5, 0.5, 0.5], ["Am", "2i", 0.002, 0.4625, 0.7533], ["Am", "2i", 0.502, 0.966, 0.7531], ["O", "2i", 0.0745, 0.977, 0.2542], ["O", "2i", 0.1916, 0.6923, 0.5356], ["O", "2i", 0.1913, 0.6791, 0.9674], ["O", "2i", 0.3078, 0.1928, 0.5363], ["O", "2i", 0.3208, 0.1914, 0.9681], ["O", "2i", 0.4271, 0.4793, 0.2504]], "relaxed_in": "r²SCAN+U (U = 1 eV on Cr)", "starting_structure": "a guess, made by putting other elements into another crystal's structure, with its cell estimated from like compounds, by learned potentials and a fit to DFT's volumes"}, "values": {"plasma_frequency_eV": 1.01, "rms_fermi_velocity_1e5_m_per_s": 1.21, "resistivity_times_mean_free_path_1e-16_ohm_m2": 61.2, "lowest_plasma_frequency_eV": 0.52, "highest_plasma_frequency_eV": 1.57, "resistivity_times_mean_free_path_along_best_axis_1e-16_ohm_m2": 26.5, "resistivity_times_mean_free_path_along_worst_axis_1e-16_ohm_m2": 188, "spin_polarisation_of_current_percent": 100}, "ground_state": {"method": "r²SCAN+U", "program": "dft", "energy_above_hull_meV_per_atom": 25, "magnetic_order": "ferrimagnetic"}, "notes_on_the_results": {"notes": ["The plasma frequency is 1.57 eV along c, 0.57 at 18° from [110] and 0.52 at 18° from [1−10], with a root mean square of 1.01.", "The resistivity times λ is 26.5 × 10⁻¹⁶ Ω m² along c, 166 at 18° from [110] and 188 at 17° from [1−10], with a harmonic mean of 61.2.", "The mean plasma frequency is 1.01 eV for the majority spin and 0.00 eV for the minority spin, which add in squares. In these sums the two spins have 0.30 and 0.00 states per eV and atom. With one relaxation time, the current's spin polarisation is 100%, in favour of the majority spin.", "The remaining notes are on the crystal's structure and ground state.", "The crystal comes out as a metal with its U, which suits insulators: a U favours moments, and an order of charges or orbitals that would open a gap can be missed.", "Spin–orbit coupling takes the ground state's density of states at the Fermi level from 0.30 to 0.50 per eV per atom. So large a change may come from a sharp peak, and is then unreliable."]}, "run_times": {"this_property": ["r²SCAN+U single point with band energies, 8 runs (20 atoms, 392 k-points, spin-polarised): from 1.8 min (bands at 218 k-points) to 10 min (bands at 397 k-points) on 16 vCPUs, summing to 35 min.", "BoltzTraP2, band interpolation and Boltzmann transport, 3 runs (20 atoms, 10 bands): from 3 s (169 irreducible k-points) to 7 s (1,190 irreducible k-points) on 4 vCPUs, summing to 13 s.", "Together these used 9.3 vCPU-hours."]}}